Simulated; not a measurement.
{"formula": "PrZnGa", "space_group": "P6_3/mmc", "property": "Bader charges", "method": {"name": "r²SCAN, with Bader's analysis of the density", "program": "our DFT code", "known_error": "In our tests on ten compounds of lanthanides with 4f in the core, our DFT code's charge on the lanthanide was 0.03 to 0.08 e higher than VASP's, and no other element's differed by more."}, "notes": ["A Bader charge is not an oxidation state: in a salt it's usually smaller, and in an alloy it also counts how the atoms share the space.", "Our own script averages the atoms' charges, and gives any maximum of the density on a bond between two like atoms of a non-metal or metalloid to those atoms.", "Electrons between the atoms, as in an electride, count as an atom's unless the density has a maximum there.", "The remaining notes are on the crystal's structure and ground state.", "A real form can lie above another if it is made at high pressure or temperature. DFT can also misrank two forms, as r²SCAN puts rutile above anatase, and hcp Co above bcc.", "Pr is calculated as trivalent, with its 4f electrons held in the core, so their moment and levels are left out. Its PAW file is pslibrary's, regenerated with an added f projector that was set by agreement with VASP."], "caution": "The crystal's structure or ground state is in some doubt; see the notes after the results.", "values": {"mean_charges_e": {"Pr": 1.43, "Zn": -0.46, "Ga": -0.97}, "mean_basin_volumes_Å3": {"Pr": 22.2, "Zn": 20.1, "Ga": 25.0}}, "structure": {"cell": {"a": 4.451, "c": 7.843}, "sites": [["Pr", "2a", 0, 0, 0], ["Zn", "2c", "1/3", "2/3", 0.25], ["Ga", "2d", "1/3", "2/3", 0.75]], "relaxed_in": "r²SCAN", "starting_structure": "a calculated one from the Materials Project"}, "ground_state": {"method": "r²SCAN", "program": "our DFT code", "energy_above_hull_meV_per_atom": 17, "magnetic_order_without_4f_moments": "none"}, "repeats": [{"of": "Bader's analysis", "report": ["The program critic2 divided VASP's r²SCAN density of our DFT code's structure among the atoms by Bader's method.", "Bader charges, in e, as each element's mean: Pr +1.40, Zn −0.45 and Ga −0.96.", "The f projector that our DFT code uses for Pr was set by agreement with VASP, so the two codes aren't wholly independent here."]}], "notes_on_the_results": {"notes": ["The remaining notes are on the crystal's structure and ground state.", "The crystal lies 17 meV per atom above another structure of this formula, one built by analogy with a form of ErZnGa, in space group P6_3mc."]}, "run_times": {"this_property": ["Our DFT code, r²SCAN single point with Bader charges (6 atoms, 847 k-points): 15 s on 4 vCPUs (AMD EPYC)."]}}